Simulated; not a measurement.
{"formula": "RbNa2ZrF8", "space_group": "P2/m", "property": "magnetocrystalline anisotropy and orbital moments", "method": {"name": "r²SCAN with spin–orbit coupling, in the projected form, by second variation", "program": "dft", "known_error": "Our tests hardly cover such a crystal, and so don't give its error. r²SCAN has no unique form for spins that can tilt. On 60 random magnets with small cells, in the DFT code but with older PAW data and coarser k-meshes, the spin–orbit part in its multicollinear form, which we trust less, differed from the projected form's by a median of 21%, and had the other sign for 6. In the projected form, second variation came within 10% of self-consistent runs for 56 of the 58 of those that had both."}, "notes": ["The anisotropy is for 0 K, and includes the dipolar energy. We haven't tested the orbital moments against measurements.", "The remaining notes are on the crystal's structure and ground state.", "Where the moments lie on non-metals, the gap in r²SCAN can be far narrower than a hybrid functional's.", "r²SCAN can choose the wrong magnetic order, or give one to a crystal that really has none."], "caution": "Some of these results are doubtful; see the notes after them.", "values": {"anisotropy_constant_MJ_per_m3": 0.001, "anisotropy_energy_meV_per_magnetic_atom": 0.0006, "easy_axis": "[0.15 0 1]", "hard_axis": "[1 0 −0.14]", "direction_is_clear_of_the_known_error": false, "orbital_moments_μB": {"spins along [0.15 0 1]": {"F1": 0.004}, "spins along b": {"F1": 0.005}}}, "structure": {"cell": {"a": 5.011, "b": 7.798, "c": 5.082, "beta": 90.29}, "sites": [["Rb", "1a", 0, 0, 0], ["Na", "2l", 0.5, 0.2787, 0.5], ["Zr", "1b", 0, 0.5, 0], ["F", "2m", 0.3088, 0, 0.4636], ["F", "2n", 0.2543, 0.5, 0.3104], ["F", "4o", 0.218, 0.3114, 0.8358]], "relaxed_in": "r²SCAN", "starting_structure": "a calculated one from the Alexandria database"}, "ground_state": {"method": "r²SCAN", "program": "dft", "energy_above_hull_meV_per_atom": 40, "magnetic_order": "antiferromagnetic"}, "notes_on_the_results": {"notes": ["In the calculated order, spins are parallel out to 1.95 Å, and opposed in all of the F1–F1 pairs at 3.12 Å. An element's sites are numbered as they come in the structure. The real crystal's pattern can be another.", "These values may be far off, even in sign, since it is an insulator in which F's moment isn't that of a d shell.", "Spin–orbit coupling is added to the collinear state by second variation. In r²SCAN the spin moments within atomic spheres are F1 ±0.48 μB. Without spin–orbit coupling, and on a rough k-mesh, the gap is about 2.6 eV.", "The easiest direction comes out as [0.15 0 1]. Spins along b cost 0.0006 meV per magnetic atom more, and along [1 0 −0.14], the hardest, 0.0016. The barrier between the first two is K = 0.0010 MJ/m³. K is less than semilocal functionals usually miss by in an insulator, so which direction is easier isn't settled.", "In meV per magnetic atom, the energy along b less that along [0.15 0 1] is made of +0.0000 from spin–orbit coupling in second variation and +0.0007 from the dipolar fields between the atoms (without a sample's shape). Half the change in each element's spin–orbit energy is Rb +0.0004, Na +0.0000, Zr +0.0000, F −0.0004. That splits what two elements cause together equally between them, and would add up to the first part if second order were exact.", "Orbital moments are means over a site's atoms, projected on orthogonalised (Löwdin) atomic orbitals, in second variation, and positive where parallel to the atom's spin.", "The elements' parts nearly cancel, so second variation may be far off a self-consistent result.", "The dipolar part is summed over the spin density of the run without spin–orbit coupling. It leaves out each atom's field on itself, taking an atom to be all the points that lie nearest to it.", "In its projected form, r²SCAN sees the spin density only along the direction that is being tested, so a tilt of the spins away from that direction has no exchange field.", "The finest k-mesh has 240 points, with a smearing of 0.05 eV. The directions are compared by their free energies at that smearing. The PAW data and the cutoff, of 627 eV, are the defaults of the DFT code.", "The remaining notes are on the crystal's structure and ground state.", "The crystal's relaxation began in space group P-1 with 12 atoms in the primitive cell, and ended within 0.03 Å of the higher symmetry of space group P2/m."]}, "run_times": {"this_property": ["r²SCAN single point (24 atoms, 30 k-points, spin-polarised): 80 s on 4 vCPUs (Intel Xeon).", "NumPy and SciPy, dipolar sum over the spin density: 60 s on 4 vCPUs (Intel Xeon).", "r²SCAN single point with force-theorem magnetic anisotropy, continued from the converged state, 2 runs (24 atoms, 30 k-points, spin-polarised): 5.3 min and 14 min (240-point k-mesh for the non-self-consistent bands) on 4 vCPUs (Intel Xeon).", "Together these used 86 vCPU-minutes."]}}